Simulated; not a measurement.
{"conductor": "NbSi2 (C40)", "space_group": "P6_222 (180)", "shape": "a free-standing wire along [0001]", "atoms_in_the_bare_cut's_repeat": "Nb9Si18", "nominal_diameter_nm_at_r²SCAN's_lattice": 0.87, "series": ["The wires of NbSi2 (C40) along [0001]", "Conductors' bare wires of about 0.8 nm in diameter"], "about": "The ballistic conductance counts the channels that are open along the current, with the atoms at rest. It's the most that this perfect periodic structure could pass, with ideal contacts, and isn't a resistivity: a real line conducts far less once it's longer than a mean free path, and roughness can scatter its surface's states most.", "method": "Plane-wave PAW DFT in VASP, in r²SCAN, PBEsol, RPBE and PBEsol+SOC, at 450 eV, with the datasets Si and Nb_pv, about 11 Å of vacuum and no dipole correction. The structure is r²SCAN's, and in PBEsol and RPBE it's scaled evenly to that method's own bulk volume, without being relaxed again. PBEsol+SOC adds spin–orbit coupling to PBEsol's converged potential, without further self-consistency. The self-consistent run, which gives the work function, has a Gaussian smearing of 0.06 eV, and k-points that span 60 Å or more. In its fixed potential we took the bands and their slopes at 30 k-points in r²SCAN, on a mesh that is 3 times as fine near the Fermi level. Our own script then continued each level linearly across its cell of that mesh, found the chemical potential at 300 K, and averaged the number of open channels over the electrons' energies. The bulk's values are calculated likewise, along the same direction. The nominal diameter and cross-section are those of a cylinder that holds the conductor's atoms at the bulk's mean volume for an atom. The excess energy is at 0 K, over as much of the bulk crystal as its atoms make. 1 fΩ m² is 10⁻¹⁵ Ω m², and one quantum is 77.5 µS.", "structure_found_by": "Of the round cuts of about this diameter through the crystal, we took the one that breaks the fewest bonds for its girth and keeps near the formula, by a count of bonds and not by DFT. It keeps r²SCAN's bulk lattice along its axis, in the shortest repeat. PBEsol relaxed all its atoms, both as cut and from a shaken start with no symmetry. The shaken one ended 0.176 eV lower, and r²SCAN then relaxed that. Longer repeats and other packings weren't searched, so it needn't be the lowest form, and a real wire might reconstruct or break up. r²SCAN's relaxation has 0.1 eV of smearing, and k-points that span 80 Å or more. With those it also tried a start with parallel moments and one with mixed signs. No moment of 0.1 μB stayed that lowers the cell by 3 meV. r²SCAN's final run at that structure had no spin and a conductance along [0001] of 0.181 per fΩ m². Another start ended in a different state, 2.6 meV lower, with a largest moment of 0.16 μB. We then relaxed the wire once more from that start, with k-points that span 150 Å and the final run's smearing, and with each stage taking the last one's density. On those k-points it ended 13 meV below the earlier structure, which wasn't relaxed again, and on the final run's it lay 14 meV below the first state. The results are all at this last structure, where the other methods start from its moments, and take a start from larger ones only if it ends over 3 meV lower. Another magnetic order may be lower still.", "tests": "Our sums gave free electrons' exact conductance within 1% in one, two and three dimensions, but they can miscount at a node or a small gap, usually upwards, unless the mesh there is very fine. Several metals' bulk conductances are within about 1% of those that a second code, our DFT code, gave by another method, and CoSi's and CuAl2's within 3%. A finer mesh moved most tested bulks' by at most about 1%. In six wires, of Cu, Ru, Mo, NiAl, CoSi and NbAs, a cutoff of 600 eV, 5 Å more vacuum or denser k-points in the self-consistent run moved r²SCAN's conductance by at most 1.3%, its excess energy by 0.2% and its work function by 0.09 eV (2%). Two other settings matter more. ", "lab_check": "The conductance hasn't been checked against measurements. The work functions missed our check, on 24 clean faces of ten elements, in films of 1.5 nm or more, against Derry, Kern and Worth's recommended values (as arXiv:1902.07811 quotes them). On average r²SCAN's were 0.28 eV (5.9%) off, PBEsol's 0.20 eV (4.2%) and RPBE's 0.41 eV (8.7%), mostly too low, where our mark was 5%. Their changes between faces were 38 to 43% off, against a mark of 35%, though about 89% had the right sign.", "doubts": ["Some of these results are doubtful; see the notes after them."], "results": {"r²SCAN": {"ballistic_conductance_along": {"[0001]": {"in_quanta_of_2e2_over_h": 1.06, "per_area_of_the_cross_section_per_fOhm_m2": 0.137, "the_bulk's_per_fOhm_m2": 0.338, "over_the_bulk's": 0.406, "quanta_with_the_chemical_potential_shifted_by_eV": {"-0.2": 1.52, "-0.1": 1.09, "+0.1": 1.69, "+0.2": 1.87}, "percent_in_the_up_spin": 73, "conductivity_over_the_bulk's_if_all_states_had_one_lifetime": 0.0931}}, "density_of_states_at_the_chemical_potential_per_eV_and_atom_of_the_conductor": 0.314, "the_bulk's_density_of_states": 0.327, "work_function_eV": 4.24, "excess_energy_eV_per_atom": 0.907, "excess_energy_per_nominal_surface_J_m2": 2.17, "moments_in_the_atoms'_spheres_muB": {"least": -0.02, "most": 0.22, "sum": 0.54}}, "PBEsol": {"lengths_scaled_by": 0.9958, "ballistic_conductance_along": {"[0001]": {"in_quanta_of_2e2_over_h": 1.53, "per_area_of_the_cross_section_per_fOhm_m2": 0.2, "the_bulk's_per_fOhm_m2": 0.351, "over_the_bulk's": 0.568, "quanta_with_the_chemical_potential_shifted_by_eV": {"-0.2": 1.48, "-0.1": 0.713, "+0.1": 1.7, "+0.2": 2.23}, "conductivity_over_the_bulk's_if_all_states_had_one_lifetime": 0.142}}, "density_of_states_at_the_chemical_potential_per_eV_and_atom_of_the_conductor": 0.547, "the_bulk's_density_of_states": 0.353, "work_function_eV": 4.2, "excess_energy_eV_per_atom": 0.996, "excess_energy_per_nominal_surface_J_m2": 2.4, "moments_in_the_atoms'_spheres_muB": "none"}, "RPBE": {"lengths_scaled_by": 1.0076, "ballistic_conductance_along": {"[0001]": {"in_quanta_of_2e2_over_h": 1.48, "per_area_of_the_cross_section_per_fOhm_m2": 0.188, "the_bulk's_per_fOhm_m2": 0.34, "over_the_bulk's": 0.553, "quanta_with_the_chemical_potential_shifted_by_eV": {"-0.2": 1.48, "-0.1": 0.542, "+0.1": 1.87, "+0.2": 2.22}, "conductivity_over_the_bulk's_if_all_states_had_one_lifetime": 0.126}}, "density_of_states_at_the_chemical_potential_per_eV_and_atom_of_the_conductor": 0.592, "the_bulk's_density_of_states": 0.365, "work_function_eV": 4.05, "excess_energy_eV_per_atom": 0.811, "excess_energy_per_nominal_surface_J_m2": 1.91, "moments_in_the_atoms'_spheres_muB": "none"}, "PBEsol+SOC": {"lengths_scaled_by": 0.9958, "ballistic_conductance_along": {"[0001]": {"in_quanta_of_2e2_over_h": 1.54, "per_area_of_the_cross_section_per_fOhm_m2": 0.201, "the_bulk's_per_fOhm_m2": 0.351, "over_the_bulk's": 0.572, "quanta_with_the_chemical_potential_shifted_by_eV": {"-0.2": 1.49, "-0.1": 0.753, "+0.1": 1.7, "+0.2": 2.21}, "conductivity_over_the_bulk's_if_all_states_had_one_lifetime": 0.139}}, "density_of_states_at_the_chemical_potential_per_eV_and_atom_of_the_conductor": 0.551, "the_bulk's_density_of_states": 0.354}}, "agreement_on_the_conductance_per_area": {"[0001]": {"range_across_methods_as_percent_of_their_mean": 35, "it_is": "below the bulk's in every method"}}, "inside_the_wire": {"about": "In r²SCAN. The shares of the conductance along [0001] weigh each state by its projections on the atoms' spheres, which favour d orbitals.", "a_bond_joins_atoms_of_the_ideal_cut_within_A": 3.14, "percent_of_the_bulk's_bonds_lost": 30, "mean_change_in_a_bond's_length_percent": -0.8, "widest_distance_across_between_nuclei_A": 7.9, "percent_of_atoms_that_lost_a_bond": 81, "percent_of_the_conductance_on_those": 88}, "structure_in_r²SCAN": {"repeat_A": [[6.5891, 0.0, 0.0]], "currents'_directions": {"[0001]": [1.0, 0.0, 0.0]}, "atoms_A": [["Si", 5.483, 4.828, 8.321], ["Si", 3.232, 5.916, 7.664], ["Si", 1.145, 3.839, 7.668], ["Nb", 1.055, 6.03, 9.141], ["Nb", 3.268, 3.706, 9.123], ["Si", 1.09, 6.089, 6.388], ["Si", 3.333, 3.678, 6.409], ["Si", 3.272, 6.097, 10.537], ["Si", 1.04, 3.634, 10.566], ["Si", 5.506, 4.884, 5.658], ["Nb", 5.274, 4.699, 11.04], ["Nb", 5.652, 2.509, 7.033], ["Nb", 5.403, 7.208, 7.13], ["Si", 5.54, 2.267, 9.624], ["Si", 5.324, 7.262, 9.815], ["Si", 3.053, 3.48, 11.833], ["Si", 0.097, 6.756, 11.671], ["Nb", 3.269, 5.856, 5.032], ["Nb", 1.34, 1.467, 8.922], ["Nb", 3.249, 8.325, 8.829], ["Nb", 1.159, 3.852, 5.062], ["Si", 3.533, 1.303, 7.754], ["Si", 1.002, 8.401, 7.674], ["Si", 3.523, 1.437, 10.563], ["Si", 1.83, 7.981, 10.9], ["Si", 3.027, 8.055, 6.259], ["Si", 1.465, 1.655, 6.318]], "their_moments_muB": [0.0, 0.0, 0.0, -0.02, 0.01, 0.0, 0.0, 0.0, 0.0, 0.0, 0.01, 0.07, 0.03, 0.0, 0.0, 0.0, 0.0, 0.22, 0.02, 0.0, 0.19, 0.0, 0.0, 0.01, 0.0, 0.0, 0.0]}, "notes_on_the_results": {"doubts": ["An atom moved by 1.2 Å from the ideal cut, so this has partly rebuilt itself, and may no longer have the named faces or the crystal's packing.", "It has moments in r²SCAN, unlike the bulk in these runs. r²SCAN tends to overestimate a metal's moments, so they may be too large or spurious.", "The methods differ by over half on the largest moment, which is part of their spread.", "In r²SCAN two starts ended in different states of the spins, and this is the lowest that we found.", "In r²SCAN, PBEsol, RPBE and PBEsol+SOC the conductance changes by over half within 0.1 eV of the chemical potential, so a small error in the levels would move it much."]}, "run_times": ["r²SCAN relaxation of a bulk crystal, in VASP, 2 runs (9 atoms): 94 to 308 s each on 16 vCPUs (AMD EPYC).", "r²SCAN bands of a bulk crystal, in VASP (9 atoms): 323 s on 32 vCPUs (AMD EPYC).", "PBEsol relaxation of a bulk crystal, in VASP, 2 runs (9 atoms): 70 to 167 s each on 16 vCPUs (AMD EPYC).", "PBEsol bands of a bulk crystal, in VASP (9 atoms): 148 s on 32 vCPUs (AMD EPYC).", "RPBE relaxation of a bulk crystal, in VASP, 2 runs (9 atoms): 39 to 211 s each on 16 vCPUs (AMD EPYC).", "RPBE bands of a bulk crystal, in VASP (9 atoms): 191 s on 32 vCPUs (Intel Xeon).", "PBEsol bands with spin–orbit coupling of a bulk crystal, in VASP (9 atoms): 907 s on 32 vCPUs (AMD EPYC).", "PBEsol relaxation of a wire, in VASP, which ended unfinished (27 atoms): 1,182 s on 32 vCPUs (AMD EPYC).", "PBEsol relaxation of a wire, in VASP, 2 runs (27 atoms): 853 to 1,773 s each on 32 vCPUs (AMD EPYC, Intel Xeon).", "r²SCAN relaxation of a wire, in VASP (27 atoms): 1,694 s on 32 vCPUs (AMD EPYC).", "r²SCAN single point of a wire, in VASP, 5 runs (27 atoms): 410 to 1,301 s each on 32 vCPUs (AMD EPYC, Intel Xeon).", "r²SCAN bands of a wire, in VASP (27 atoms): 1,186 s on 32 vCPUs (AMD EPYC).", "r²SCAN single point of a bulk crystal, in VASP (9 atoms): 82 s on 16 vCPUs (Intel Xeon).", "PBEsol bands of a wire, in VASP, 2 runs (27 atoms): 1,217 to 1,280 s each on 32 vCPUs (AMD EPYC).", "PBEsol single point of a bulk crystal, in VASP (9 atoms): 48 s on 16 vCPUs (AMD EPYC).", "RPBE bands of a wire, in VASP, 2 runs (27 atoms): 994 to 1,736 s each on 32 vCPUs (AMD EPYC).", "RPBE single point of a bulk crystal, in VASP (9 atoms): 48 s on 16 vCPUs (AMD EPYC).", "PBEsol bands with spin–orbit coupling of a wire, in VASP, 2 runs (27 atoms): 2,326 to 3,111 s each on 32 vCPUs (AMD EPYC, Intel Xeon).", "r²SCAN relaxation and then bands of a wire, in VASP (27 atoms): 9,234 s on 32 vCPUs (AMD EPYC).", "PBEsol single point of a wire, in VASP (27 atoms): 359 s on 32 vCPUs (AMD EPYC).", "RPBE single point of a wire, in VASP (27 atoms): 372 s on 32 vCPUs (Intel Xeon)."]}